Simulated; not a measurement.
{"formula": "PrMo6Se8", "space_group": "R-3", "property": "orbital make-up of the electronic states", "method": {"name": "r²SCAN, with Löwdin's projections of the states", "program": "our DFT code", "known_error": "In our tests on 61 crystals, our DFT code and VASP agreed within 0.05 eV on a centre and 1 point on a share nine times in ten, but another choice of orbitals often changes a share by 10 to 60% of itself, and typically moves a centre by 0.1 eV, or by 0.3 for an early metal's d and 0.7 for a metal's p."}, "notes": ["Our DFT code projects the states on free atoms' orbitals, made orthogonal by Löwdin's method, and our own script averages over energy, so counts and shares are approximate.", "A shell's centre is the mean energy of the middle 80% of its filled states, over all its element's atoms, and its marks are the means around their 10% and 90% points. Its count includes its share of the bonds, so a formally empty shell has one too.", "Energies are from the Fermi level, and states are counted down to −17 eV. A shell may have gaps between its marks, so its centre is a mean and needn't be a level. Weight in a distant band can pull a mark far out, and the centre too.", "Densities of states are of both spins, and are converged to about 5%, except beside narrow peaks and in dips. Those at the Fermi level are averaged over about 0.1 eV, so beside a steep edge they take in its tail.", "The rest of the states lies in shells that aren't named, such as most elements' outer s, or in no orbital, as between the atoms. Most metals' empty p shells aren't projected on, so their neighbours' counts and shares take in part of that weight.", "The d shell of Pr is wide enough to take in part of the neighbours' states, so its weight in the filled states and at the Fermi level can be too high.", "These states are calculated without spin–orbit coupling, which would split Se 4p.", "The remaining notes are on the crystal's structure and ground state.", "Pr is calculated as trivalent, with its 4f electrons held in the core, so their moment and levels are left out. Its PAW file is pslibrary's, regenerated with an added f projector that was set by agreement with VASP."], "values": {"filled_shells": {"Pr 5d": {"electrons_per_atom": 1.8, "centre_eV": null, "lower_mark_eV": null, "upper_mark_eV": -0.8}, "Mo 4d": {"electrons_per_atom": 5.2, "centre_eV": -2.45, "lower_mark_eV": -6.0, "upper_mark_eV": -0.6}, "Se 4p": {"electrons_per_atom": 4.4, "centre_eV": -3.53, "lower_mark_eV": -5.5, "upper_mark_eV": -1.4}}, "states_at_the_fermi_level_per_eV_per_atom": 0.56, "mean_states_per_eV_per_atom_in_ranges_from_the_fermi_level": {"−1.5 to 0 eV": 0.74, "−0.3 to 0 eV": 0.47, "0 to 0.3 eV": 0.23, "0 to 1.5 eV": 0.16}, "shares_at_the_fermi_level_percent": {"Mo 4d": 64, "Se 4p": 29, "Pr 5d": 3, "the rest": 4}, "states_at_the_fermi_level_per_eV_per_atom_of_its_element": {"Pr 5d": 0.25, "Mo 4d": 0.9, "Se 4p": 0.3}}, "structure": {"cell": {"a": 9.557, "c": 12.025}, "sites": [["Pr", "3a", 0, 0, 0], ["Mo", "18f", 0.0151, 0.1676, 0.4081], ["Se", "6c", 0, 0, 0.2422], ["Se", "18f", 0.0013, 0.6286, 0.7492]], "relaxed_in": "r²SCAN", "starting_structure": "a calculated one from the Materials Project"}, "ground_state": {"method": "r²SCAN", "program": "our DFT code", "energy_above_hull_meV_per_atom": 0, "magnetic_order_without_4f_moments": "none"}, "notes_on_the_results": {"notes": ["Part of Pr 5d lies far down, among the s bands, which pull its lower mark down to −11.3 eV, and can pull its centre too, which comes out at −4.03 eV, so neither is given as a value.", "Within 1.5 eV of the Fermi level the density of states, per eV and atom and averaged over about 0.1 eV, is highest (1.20) at −0.80 eV. Unaveraged, it is under 0.002, as in a gap or a very light band, from about +0.18 to +1.03 eV.", "The remaining notes are on the crystal's structure and ground state.", "The ground state's Fermi level lies about 0.2 eV below a gap of about 0.9 eV, with 1 hole between them for every 15 atoms."]}, "run_times": {"this_property": ["Our DFT code, r²SCAN single point with density of states (15 atoms, 5×5×5 k-mesh, 10×10×10 k-mesh for the density of states): 44 s on 16 vCPUs (AMD EPYC)."]}}